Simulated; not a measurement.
{"formula": "Ni7B3", "space_group": "P6_3mc", "property": "surface energy and work function", "of": {"face": "(0 0 0 1)", "terminations": ["3 B, with 3 Ni at 0.34 Å beneath it as cut", "4 Ni, with 3 Ni at 0.84 Å beneath it as cut"]}, "method": {"name": "r²SCAN on a slab", "program": "dft", "known_error": "In our r²SCAN tests, work functions were 0.2 eV too low on average and up to 0.7 (37 faces of 16 crystals), and five elements' mean surface energies within 21% of measurement; compounds' are untested."}, "notes": ["The slab has no spin, so any moment that Ni would take up at the face is left out.", "The surface stress is rough: in our test on one face of a metal, it went from 0.8 to 1.9 N/m with the mesh and the thickness.", "The cut breaks 50.7 Ni–Ni (2.40 to 2.62 Å) and 29.0 Ni–B (1.98 to 2.44 Å) bonds per nm², for the two new faces together.", "The slab's two sides differ, so its energy and stress are their means, and any pair of numbers is in the order of the terminations.", "The slab is bare and stoichiometric. A learned potential (PET-OMat) chose its cut and starting positions, from which r²SCAN relaxed it, with its middle held. A reconstruction may have been missed, and no other thickness was tried."], "values": {"mean_surface_energy_J_per_m2": 2.48, "work_function_eV": [5.38, 4.78], "mean_tensile_surface_stress_averaged_over_directions_N_per_m": 1.3, "outer_atoms_move_out_from_slab_middle_A": [{"B": -0.26}, {"Ni": {"least": -0.23, "greatest": -0.03}}]}, "structure": {"cell": {"a": 6.914, "c": 4.32}, "sites": [["Ni", "2b", "1/3", "2/3", 0], ["Ni", "6c", 0.1238, 0.8762, 0.1956], ["Ni", "6c", 0.4561, 0.5439, 0.502], ["B", "6c", 0.189, 0.811, 0.7739]], "relaxed_in": "r²SCAN", "starting_structure": "a calculated one from the Open Quantum Materials Database", "slab": {"atoms": 60, "thickness_A": 13.0, "surface_cell": {"a": 6.91, "b": 6.91, "gamma": 120.0}}}, "ground_state": {"method": "r²SCAN", "program": "dft", "energy_above_hull_meV_per_atom": 15, "magnetic_order": "none"}, "notes_on_the_results": {"notes": ["Another cut of this face gives 2.49 J/m², as the mean of its two sides."]}, "run_times": {"this_property": ["The learned potential PET-OMat, first guess at the structure, which DFT may not use (20 atoms): 9 s on 4 vCPUs (AMD EPYC).", "The learned potential PET-OMat, screening and relaxations of candidate slabs, 4 runs: from 35 s (at most 112 atoms, 1 face) to 1.8 min (at most 112 atoms, 7 faces) on 16 vCPUs (AMD EPYC), summing to 4.8 min.", "r²SCAN relaxation in a fixed cell, 2 runs (cell with vacuum, 5 steps): 1.9 min (40 atoms, 54 k-points) and 4.7 min (60 atoms, 36 k-points) on 4 vCPUs.", "r²SCAN relaxation in a fixed cell, 3 runs (60 atoms, 36 k-points, cell with vacuum): from 52 s (6 steps) to 2.6 min (5 steps) on 16 vCPUs, summing to 4.8 min.", "r²SCAN single point, 6 runs: from 86 s (20 atoms, 1,024 k-points) to 4.2 min (60 atoms, 64 k-points, cell with vacuum) on 4 vCPUs, summing to 20 min.", "r²SCAN single point, 2 runs (60 atoms, 64 k-points, cell with vacuum): 65 s to 2.4 min each on 16 vCPUs (Intel Xeon).", "Together these used 5.3 vCPU-hours.", "These runs were for 5 cuts of its faces together."]}}